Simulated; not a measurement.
{"formula": "SrVSi2O6", "space_group": "C2/c", "property": "lattice thermal conductivity", "of": {"temperature_K": 600}, "method": {"name": "the phonons' Boltzmann equation with three-phonon, four-phonon and isotope scattering but none by spins, and wave-like tunnelling between branches, on forces from r²SCAN+U", "program": "The DFT code, phono3py 4.13 and FourPhonon 1.3, with our own scripts for the force constants", "known_error": "In our test of r²SCAN near 300 K on 44 crystals that are bonded in three dimensions, it lay typically 13% above single crystals' measured values and 50% above polycrystals', and one in ten was off by a factor of 2. None of those was a metal or a magnet, or held hydrogen."}, "notes": ["The crystal is taken as perfectly ordered, and any mixing of its elements on one kind of site, as in a solid solution, would usually lower the conductivity, and greatly if their masses differ widely.", "The conductivity is a mean over directions, for the perfect lattice as it is at 0 K, whether or not that survives to this temperature.", "The force constants were fitted to the forces in 70 randomly displaced supercells, with Born charges found by perturbation theory with PBEsol+U, on the crystal as relaxed in that, with a U of 2.4 eV on V.", "The forces are those of the antiferromagnetic state that was calculated, at 0 K. Heat that the spins carry is left out, and so is their scattering of phonons. That scattering would lower the lattice's part, above all where the spins are disordered. In our test at 300 K, MnF₂, MnO and MnTe, and NiO and Fe₂O₃ with a U, came out at 0.7 to 1.4 times their measured conductivities, but Cr₂O₃ at 3.4 times.", "The strongest bonds set the cubic forces' share, which says little of a loosely held atom.", "The carriers' medians are weighted by the heat that each mode carries, and that of the free path needn't be the product of the other two. These medians follow whichever modes still carry the heat, so more scattering can raise them.", "Branches are counted from the lowest at each wavevector.", "The phonons' mesh has 350 wavevectors, and a listed mode's share of the heat is that of all its equivalent wavevectors together. The modes nearest Γ also stand for the longer waves that the mesh misses, so their shares, and those of the lowest frequencies, depend on the mesh.", "Tunnelling between branches is in the conductivity, and is left out of the shares of the heat and of the medians.", "The heat capacity and the diffusivity too are the vibrations' alone.", "Wavevectors q are in the reciprocal axes of the conventional cell.", "The remaining notes are on the crystal's structure and ground state.", "In our tests on oxides, the gap in r²SCAN with a U missed measured ones by 0.5 eV on average, and was about as often too wide as too narrow.", "r²SCAN+U can choose the wrong magnetic order, or give one to a crystal that really has none."], "values": {"conductivity_W_per_m_K": 3.8, "conductivity_by_axis_W_per_m_K": {"a": 3.6, "b": 2.9, "c": 4.8}, "isotopically_pure_conductivity_W_per_m_K": 3.8, "conductivity_in_100_nm_grains_W_per_m_K": 3.2, "conductivity_by_axis_within_one_100_nm_grain_W_per_m_K": {"a": 3.0, "b": 2.3, "c": 4.2}, "frequency_below_which_heat_is_carried_in_100_nm_grains_cm-1": {"50%": 106, "90%": 476}, "percent_of_heat_by_the_lowest_three_branches_in_100_nm_grains": 46, "lattice_thermal_diffusivity_mm2_per_s": 1.2, "isochoric_heat_capacity_MJ_per_m3_K": 3.08, "heat_carriers": {"median_free_path_nm": 9.2, "median_speed_km_per_s": 3.2, "median_lifetime_ps": 3.0, "percent_of_heat_capacity_that_carries_half_the_heat": 1.0}, "frequency_below_which_heat_is_carried_cm-1": {"50%": 88, "90%": 432}, "percent_of_heat_by_frequency_cm-1": {"0 to 100": 56, "100 to 200": 19, "200 to 300": 10, "300 to 400": 4, "400 to 500": 4, "500 to 600": 3, "over 600": 5}, "percent_of_heat_by_branch": {"1": 19, "2": 18, "3": 18, "4": 6, "5": 5, "6": 1, "7 to 60": 33}, "modes_that_carry_the_most_heat": [{"branch": 3, "at": "q = (1/5, 0, 0)", "equivalent_wavevectors": 2, "frequency_cm-1": 48, "speed_km_per_s": 6.8, "lifetime_ps": 16, "percent_of_heat": 3.4}, {"branch": 3, "at": "q = (0, 1/5, 0)", "equivalent_wavevectors": 2, "frequency_cm-1": 48, "speed_km_per_s": 6.6, "lifetime_ps": 13, "percent_of_heat": 2.9}, {"branch": 3, "at": "q = (0, 0, 1/7)", "equivalent_wavevectors": 2, "frequency_cm-1": 72, "speed_km_per_s": 6.9, "lifetime_ps": 7.8, "percent_of_heat": 2.6}, {"branch": 1, "at": "q = (1/5, 1/5, 0)", "equivalent_wavevectors": 4, "frequency_cm-1": 32, "speed_km_per_s": 3.1, "lifetime_ps": 28, "percent_of_heat": 2.5}, {"branch": 1, "at": "q = (1/5, 0, 0)", "equivalent_wavevectors": 2, "frequency_cm-1": 30, "speed_km_per_s": 4.5, "lifetime_ps": 24, "percent_of_heat": 2.4}, {"branch": 2, "at": "q = (1/5, 1/5, 0)", "equivalent_wavevectors": 4, "frequency_cm-1": 41, "speed_km_per_s": 4.5, "lifetime_ps": 11, "percent_of_heat": 2.0}, {"branch": 1, "at": "q = (0, 1/5, 0)", "equivalent_wavevectors": 2, "frequency_cm-1": 26, "speed_km_per_s": 3.5, "lifetime_ps": 32, "percent_of_heat": 2.0}, {"branch": 2, "at": "q = (1/5, 1/5, −1/7)", "equivalent_wavevectors": 4, "frequency_cm-1": 54, "speed_km_per_s": 4.5, "lifetime_ps": 9.4, "percent_of_heat": 1.9}], "heat_capacity_weighted_anharmonic_linewidth_percent_of_frequency": 2.6, "cubic_forces_at_classical_thermal_displacements_percent_of_harmonic": 20, "four_phonon_percent_of_heat_carrying_phonons_scattering": 11, "tunnelling_percent_of_conductivity": 16}, "structure": {"cell": {"a": 9.975, "b": 9.307, "c": 5.26, "beta": 103.8}, "sites": [["Sr", "4e", 0, 0.1969, 0.25], ["V", "4e", 0, 0.592, 0.25], ["Si", "8f", 0.2149, 0.0908, 0.782], ["O", "8f", 0.1196, 0.4176, 0.1471], ["O", "8f", 0.1437, 0.2424, 0.7042], ["O", "8f", 0.1536, 0.0156, 0.0197]], "relaxed_in": "r²SCAN+U (U = 1 eV on V)", "starting_structure": "a guess, made by putting other elements into another crystal's structure, and relaxing or resizing it with learned potentials"}, "ground_state": {"method": "r²SCAN+U", "program": "dft", "energy_above_hull_meV_per_atom": 0, "magnetic_order": "antiferromagnetic"}, "notes_on_the_results": {"notes": ["The conductivity would be 11% higher without four-phonon scattering, and unchanged in the relaxation-time approximation.", "Our own correction for the longest sound waves, which phono3py's mesh samples poorly, gives 12% of the conductivity.", "The grains' walls are taken to scatter every phonon. The conductivity in grains includes 0.62 W/(m K) of tunnelling, which was calculated again with the walls' scattering added to the modes' widths. The values by axis within one grain include tunnelling.", "Tunnelling isn't calculated again for the mean values without four-phonon scattering and with one isotope of each element, but is held at 0.62 W/(m K).", "By the fitted force constants, the lowest optical mode at Γ is 71 cm⁻¹, with 78% of its kinetic energy on Sr and 10% on O; and the lowest mode of the waves that double the cell, at q = (1/2, 1/2, 0), is 64 cm⁻¹, with 60% of its kinetic energy on Sr, 19% on O and 14% on Si. A mode can be low because its atoms are heavy, so these shares needn't show which atom is held most loosely.", "A separate calculation of its harmonic spectrum, by frozen waves, found no imaginary mode at its own wavevectors."]}, "run_times": {"this_property": ["Drawing of randomly displaced supercells: 2 s on 4 vCPUs (AMD EPYC).", "r²SCAN+U single point, 74 runs (spin-polarised): from 13 s (60 atoms, 2×2×2 k-mesh) to 78 s (100 atoms, 2×2×2 k-mesh) on 16 vCPUs, summing to 42 min.", "PBEsol+U single point (20 atoms, 40 k-points, spin-polarised): 35 s on 4 vCPUs (Intel Xeon).", "PBEsol+U single point (20 atoms, 180 k-points, spin-polarised): 13 s on 16 vCPUs (AMD EPYC).", "PBEsol+U relaxation (20 atoms, 40 k-points, spin-polarised, 6 steps): 15 s on 16 vCPUs (Intel Xeon).", "PBEsol+U single point with band energies, 2 runs (20 atoms, 180 k-points, spin-polarised): 21 s (bands at 20 k-points) and 59 s (bands at 97 k-points) on 16 vCPUs (Intel Xeon).", "PBEsol+U DFPT permittivity and Born charges with their ground state (20 atoms, 75 k-points, further k-points of its own for the field's response, spin-polarised): 51 s on 16 vCPUs (Intel Xeon).", "phono3py and FourPhonon, phonon Boltzmann transport with three-phonon scattering and randomly sampled four-phonon processes, after a fit of force constants to given forces (20 atoms, 350 three-phonon q-points): 5.5 min on 16 vCPUs (AMD EPYC).", "Together these used 13 vCPU-hours."]}}